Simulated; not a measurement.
{"formula": "CsKLiBr3", "space_group": "Cmcm", "property": "electric field gradients and quadrupole couplings", "method": {"name": "r²SCAN+rVV10", "program": "dft", "known_error": "In our tests on 74 crystals, 83 quadrupole couplings of various elements lay typically 10% from the measured ones, and within 25% four times in five, though small ones can be far off."}, "notes": ["The gradients are for atoms at rest. Vzz is the tensor's principal value of largest size. A coupling is the size of eQVzz/h, for the isotope's tabulated quadrupole moment Q (Stone, IAEA, INDC(NDS)-0833, 2021). A site's number counts its element's sites in the structure's order.", "The remaining notes are on the crystal's structure and ground state.", "The gap of a halide in r²SCAN+rVV10 is typically 25 to 35% too narrow, by our tests."], "values": {"sites": {"Cs": {"Vzz_1e21_V_per_m2": 0.4, "asymmetry": 0.32, "isotope": "133Cs", "quadrupole_coupling_size_MHz": 0.033, "highest_NQR_line_MHz": 0.007}, "K": {"Vzz_1e21_V_per_m2": -0.83, "asymmetry": 0.52, "isotope": "39K", "quadrupole_coupling_size_MHz": 1.22, "highest_NQR_line_MHz": 0.635}, "Li": {"Vzz_1e21_V_per_m2": -0.081, "asymmetry": 0.02, "isotope": "7Li", "quadrupole_coupling_size_MHz": 0.078, "highest_NQR_line_MHz": 0.039}, "Br1": {"Vzz_1e21_V_per_m2": 7.6, "asymmetry": 0.57, "Vzz_axis": "along a", "isotope": "79Br", "quadrupole_coupling_size_MHz": 56.7, "highest_NQR_line_MHz": 29.9}, "Br2": {"Vzz_1e21_V_per_m2": 4.43, "asymmetry": 0.63, "Vzz_axis": "towards a neighbouring Li", "isotope": "79Br", "quadrupole_coupling_size_MHz": 33.1, "highest_NQR_line_MHz": 17.6}}}, "structure": {"cell": {"a": 4.554, "b": 15.127, "c": 12.204}, "sites": [["Cs", "4c", 0, 0.2634, 0.25], ["K", "4a", 0, 0, 0], ["Li", "4c", 0, 0.5448, 0.25], ["Br", "4c", 0, 0.9526, 0.25], ["Br", "8f", 0, 0.3636, 0.5802]], "relaxed_in": "r²SCAN+rVV10", "starting_structure": "a calculated one from the Alexandria database"}, "ground_state": {"method": "r²SCAN+rVV10", "program": "dft", "energy_above_hull_meV_per_atom": 28, "magnetic_order": "none"}, "notes_on_the_results": {"notes": ["By Löwdin's projections, Br1's p orbital along the axis of Vzz holds 1.86 electrons, and the two across it 1.90 each on average; Br2's p orbital along the axis of Vzz holds 1.88 electrons, and the two across it 1.89 each on average. These counts move charge from anions to cations, so they compare only between sites with like neighbours, and to about 0.03 electron. In our tests an imbalance of under 0.2 electron followed the gradient poorly."]}, "run_times": {"this_property": ["r²SCAN+rVV10 single point with electric field gradients (12 atoms, 96 k-points): 32 s on 4 vCPUs (Intel Xeon).", "r²SCAN+rVV10 single point (12 atoms, 96 k-points): 38 s on 4 vCPUs (Intel Xeon).", "Together these used 4.7 vCPU-minutes."]}}